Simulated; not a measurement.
{"formula": "Sr2Au4Ga3Ge", "space_group": "P-4m2", "property": "plasma frequency and Fermi velocity", "method": {"name": "r²SCAN", "program": "The DFT code and BoltzTraP2 26.3.1", "known_error": "In our tests on 28 metals, its plasma frequencies missed the measured ones by 13% in the median and were mostly too high, most of all in the magnets Fe and FeSn, at 1.7 and 2.6 times the measured."}, "notes": ["BoltzTraP2 interpolated the bands from 605 irreducible k-points. The sums over the Fermi surface are at 300 K, without spin–orbit coupling. The plasma frequency is Drude's, unscreened. All electrons are taken to have one mean free path λ, which isn't calculated. Correlations that make electrons heavier are left out."], "values": {"plasma_frequency_eV": 4.83, "rms_fermi_velocity_1e5_m_per_s": 7.16, "resistivity_times_mean_free_path_1e-16_ohm_m2": 15.6, "lowest_plasma_frequency_eV": 2.66, "highest_plasma_frequency_eV": 5.6, "resistivity_times_mean_free_path_along_best_axis_1e-16_ohm_m2": 11.4, "resistivity_times_mean_free_path_along_worst_axis_1e-16_ohm_m2": 59.8}, "structure": {"cell": {"a": 4.531, "c": 10.443}, "sites": [["Sr", "2g", 0, 0.5, 0.2519], ["Au", "1a", 0, 0, 0], ["Au", "1b", 0.5, 0.5, 0], ["Au", "2g", 0, 0.5, 0.63], ["Ga", "1c", 0.5, 0.5, 0.5], ["Ga", "2g", 0, 0.5, 0.8761], ["Ge", "1d", 0, 0, 0.5]], "relaxed_in": "r²SCAN", "starting_structure": "a calculated one from the Alexandria database"}, "ground_state": {"method": "r²SCAN", "program": "dft", "energy_above_hull_meV_per_atom": 9, "magnetic_order": "none"}, "notes_on_the_results": {"notes": ["The plasma frequency is 5.60 eV in the ab plane and 2.66 along c, with a root mean square of 4.83. On their own k-mesh, these sums have 0.37 states per eV and atom at the Fermi level.", "The resistivity times λ is 11.4 × 10⁻¹⁶ Ω m² in the ab plane and 59.8 along c, with a harmonic mean of 15.6."]}, "run_times": {"this_property": ["r²SCAN single point with band energies (10 atoms, 216 k-points, bands at 50 k-points): 34 s on 4 vCPUs (AMD EPYC).", "r²SCAN single point with band energies, 6 runs (10 atoms, 216 k-points): from 14 s (bands at 105 k-points) to 45 s (bands at 320 k-points) on 16 vCPUs (AMD EPYC), summing to 3.2 min.", "BoltzTraP2, band interpolation and Boltzmann transport, 4 runs (10 atoms): from 7 s (6 bands, 50 irreducible k-points) to 16 s (7 bands, 605 irreducible k-points) on 4 vCPUs (AMD EPYC), summing to 46 s.", "Together these used 57 vCPU-minutes."]}}